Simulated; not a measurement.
{"formula": "Cs3Ag2NiCl9", "space_group": "P-3m1", "property": "relaxed structure and formation energy", "method": {"name": "r²SCAN+U+rVV10 (U = 2.4 eV on Ni)", "program": "dft", "known_error": "On oxides and halides with a U in our tests, it missed measured formation enthalpies by 0.03 eV per atom and volumes by 2% on average. Its competing phases and elements may have used any of our builds. Put on one zero, their energies agreed within 0.13 meV per atom in nine of ten, but about one magnetic run in fifty ended in another state."}, "notes": ["A learned potential took the relaxation's first steps, and DFT finished it. No distortion of lower symmetry was looked for, except any that an order of spins or orbitals brings, so the crystal may be unstable against one.", "The hull is built from a list of measured and predicted phases of these elements, in the same method. Most of those were relaxed by a learned potential and then loosely by DFT, which in a few left the potential's cell as it was.", "The energies of the metals with a U, and of O₂, F₂ and Cl₂, each have a shift that is fitted to measured formation enthalpies.", "The states at the Fermi level are averaged over about 0.1 eV.", "A label such as Cs1 counts that element's sites, in the structure's order.", "The formation energy is relative to bcc Cs, fcc Ag, Ni's fitted energy and Cl₂'s fitted energy.", "Our list of phases has no other structure of this formula, so none was compared.", "r²SCAN+U+rVV10 can choose the wrong magnetic order, or give one to a crystal that really has none."], "caution": "Some of these results are doubtful; see the notes after them.", "values": {"formation_energy_eV_per_atom": -1.395, "energy_above_hull_meV_per_atom": 40, "band_gap_eV": 0.0, "states_at_fermi_level_per_eV_per_atom": 0.27, "unenhanced_sommerfeld_coefficient_mJ_per_K2_per_mol_of_atoms": 0.63, "density_g_per_cm3": 4.28, "volume_Å3_per_atom": 25.64, "magnetic_order": "antiferromagnetic", "kind_of_order_is_decided_in_this_method": true, "net_moment_μB_per_formula_unit": 0.0, "dimensions_of_bonding": 3, "is_polar": false, "nearest_neighbours_Å": {"Ni–Cl": 2.41, "Ag–Cl": 2.54, "Cs–Cl": 3.55}, "neighbours": {"Cs1": "12 Cl (6 at 3.56 and 6 at 3.57 Å) [CsCl₁₂ cuboctahedron]", "Cs2": "12 Cl (3 at 3.55, 6 at 3.56 and 3 at 3.58 Å) [CsCl₁₂ cuboctahedron]", "Ag": "6 Cl (3 at 2.54 and 3 at 2.61 Å) [AgCl₆ octahedron]", "Ni": "6 Cl at 2.41 Å [NiCl₆ octahedron]", "Cl1": "2 Ag at 2.54 Å (180° apart) and 4 Cs (2 at 3.56 and 2 at 3.58 Å)", "Cl2": "1 Ni at 2.41 Å, 1 Ag at 2.61 Å (Ni–Cl–Ag 179°) and 4 Cs (1 at 3.55, 2 at 3.56 and 1 at 3.57 Å)"}, "lowest_mixture_of_other_formulas": [{"formula": "CsAgCl3", "space_group": "I4/mmm", "share_of_atoms": 0.667, "formation_energy_eV_per_atom": -1.346, "structure_is_from": "the Materials Project"}, {"formula": "CsNiCl3", "space_group": "P6_3/mmc", "share_of_atoms": 0.333, "formation_energy_eV_per_atom": -1.611, "structure_is_from": "the Materials Project"}], "energy_above_that_mixture_meV_per_atom": 40}, "structure": {"cell": {"a": 7.127, "c": 8.743}, "sites": [["Cs", "1a", 0, 0, 0], ["Cs", "2d", "1/3", "2/3", 0.3358], ["Ag", "2d", "1/3", "2/3", 0.829], ["Ni", "1b", 0, 0, 0.5], ["Cl", "3e", 0.5, 0, 0], ["Cl", "6i", 0.1595, 0.8405, 0.6598]], "relaxed_in": "r²SCAN+U+rVV10 (U = 2.4 eV on Ni)", "before_relaxation": {"source": "a calculated one from the Alexandria database", "space_group": "P-3m1", "cell": {"a": 7.267, "c": 8.859}, "sites": [["Cs", "1a", 0, 0, 0], ["Cs", "2d", "1/3", "2/3", 0.3274], ["Ag", "2d", "1/3", "2/3", 0.8245], ["Ni", "1b", 0, 0, 0.5], ["Cl", "3e", 0.5, 0, 0], ["Cl", "6i", 0.1532, 0.8468, 0.6518]]}}, "notes_on_the_results": {"notes": ["Through its 6 Cl, Ag shares corners with 3 Ag (Ag–Cl–Ag 180°) and 3 Ni. Through its 6 Cl, Ni shares corners with 6 Ag. That count leaves out Cs.", "Occupations of the d shells' natural orbitals, out of 1 for each spin, with U = 2.4 eV on Ni: Ni, majority 1.00 × 3, 0.98 × 2 and minority 1.00 × 3, 0.19 × 2.", "The electrons with a U may settle in several states, and this is the lowest that a search found in this cell.", "Its Fermi level lies about 0.4 eV below a gap of about 1.7 eV, with 4 holes between them for every 30 atoms.", "The crystal comes out as a metal with its U, which suits insulators: a U favours moments, and an order of charges or orbitals that would open a gap can be missed."]}, "run_times": {"relaxation_and_ground_state": ["The learned potential PET-OMat, first guess at the structure, which DFT may not use (15 atoms): 11 s on 4 vCPUs (AMD EPYC).", "r²SCAN+U+rVV10 single point, 6 runs: from 19 s (15 atoms, 100 k-points, light settings) to 49 s (15 atoms, 36 k-points, spin-polarised) on 4 vCPUs (Intel Xeon), summing to 3.7 min.", "r²SCAN+U+rVV10 single point, 16 runs (spin-polarised): from 9 s (15 atoms, 100 k-points, light settings) to 45 s (30 atoms, 72 k-points, light settings) on 16 vCPUs (Intel Xeon), summing to 6.3 min.", "r²SCAN+U+rVV10 search for the lowest filling of the orbitals, 2 runs (spin-polarised, light settings): 37 s (30 atoms, 4 k-points) and 70 s (15 atoms, 9 k-points) on 4 vCPUs (Intel Xeon).", "r²SCAN+U+rVV10 relaxation (15 atoms, 135 k-points, spin-polarised, 5 steps): 39 s on 16 vCPUs (Intel Xeon).", "r²SCAN+U+rVV10 single point with band energies (30 atoms, 144 k-points, bands at 51 k-points, spin-polarised): 89 s on 16 vCPUs (Intel Xeon).", "Together these used 2.6 vCPU-hours."]}}